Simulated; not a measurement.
{"formula": "CdSc2S4", "space_group": "Fd-3m", "property": "relaxed structure and ground state", "method": {"name": "vdW-DF-cx", "program": "VASP 6.6.1", "in_general": "The crystal is relaxed with density functional theory in VASP, a plane-wave PAW code, using vdW-DF-cx, a nonlocal van der Waals functional, with spin. DFT starts from a learned potential's guess (PET-MAD or PET-OMat) where that lies near the starting structure, and from the starting structure too where the guess goes far. A few collinear magnetic orders are tried wherever a moment survives, and the relaxation keeps the starting symmetry unless such an order lowers it. All this is at 0 K, for perfectly ordered crystals, without zero-point energy, spin–orbit coupling or a Hubbard U. VASP gives the energies, forces and stresses, and our own optimiser moves the atoms and the cell, with the stress corrected for the finite cutoff."}, "structure": {"origin_choice": 2, "cell": {"a": 10.697}, "sites": [["Cd", "8a", 0.125, 0.125, 0.125], ["Sc", "16d", 0.5, 0.5, 0.5], ["S", "32e", 0.2602, 0.2602, 0.2602]], "relaxed_in": "vdW-DF-cx", "starting_structure": "a calculated one from the Materials Project", "before_relaxation": {"space_group": "Fd-3m", "origin_choice": 2, "cell": {"a": 10.79}, "sites": [["Cd", "8a", 0.125, 0.125, 0.125], ["Sc", "16d", 0.5, 0.5, 0.5], ["S", "32e", 0.2603, 0.2603, 0.2603]]}}, "values": {"volume_Å3_per_atom": 21.86, "density_g_per_cm3": 3.59, "formation_energy_eV_per_atom": -1.641, "band_gap_eV": 0.87, "least_direct_gap_eV": 0.87, "magnetic_order": "none"}, "notes_on_the_results": {"notes": ["Relaxed CdSc₂S₄: space group Fd-3m, 14 atoms in the primitive cell, 21.86 Å³ per atom, 3.59 g/cm³", "Neighbours: Cd has 4 S at 2.50 Å [CdS₄ tetrahedron]. Sc has 6 S at 2.57 Å [ScS₆ octahedron, angles 85 to 95°]. S has 1 Cd at 2.50 Å and 3 Sc at 2.57 Å. The shortest Sc–Sc distance is 3.78 Å.", "Formation energy: −1.641 eV per atom, from hcp Cd (space group P6_3/mmc), hcp Sc (space group P6_3/mmc) and orthorhombic S₈ (space group Fddd).", "Magnetism: no moments survive from a start with parallel spins.", "Band gap (vdW-DF-cx): 0.87 eV, direct, at Γ."]}, "run_times": {"this_calculation": ["VASP, vdW-DF-cx single point, 2 runs (14 atoms): 56 s (4×4×4 k-mesh) and 62 s (16 k-points, spin-polarised, light settings) on 16 vCPUs.", "The learned potential PET-OMat, finite-difference Hessian to precondition DFT's relaxation (14 atoms): 11 s on 4 vCPUs (AMD EPYC).", "VASP, vdW-DF-cx relaxation (14 atoms, 3×3×3 k-mesh, 3 steps): 2.2 min on 16 vCPUs (Intel Xeon).", "VASP, vdW-DF-cx single point with band energies (14 atoms, 4×4×4 k-mesh, bands at 34 k-points): 3.2 min on 16 vCPUs (AMD EPYC).", "Together these used 2.0 vCPU-hours."]}}